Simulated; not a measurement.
{"formula": "ThRu4As12", "space_group": "Im-3", "property": "Mössbauer parameters", "of": {"nucleus": "99Ru"}, "method": {"name": "r²SCAN", "program": "dft", "known_error": "In our tests its isomer shifts missed 11 measured ones by 0.06 mm/s on average, of a range of 1.9."}, "notes": ["The parameters are for atoms at rest. Velocities are for the γ ray of 89.4 keV. The coupling is eQVzz, for the excited level's tabulated quadrupole moment Q of +231 mb (Stone, IAEA, INDC(NDS)-0833, 2021).", "The isomer shift is against Ru metal, from the density at the nucleus by a straight line that is fitted to the measured shifts of 11 sites. Four of those are complex ions, which we calculated in salts of our own choice. We haven't compared this nucleus's calculated couplings with measured ones.", "Spin–orbit coupling is left out, which can move the gradients at and beside Th. In our tests it moved some heavy elements' by next to nothing, and Bi's in Bi₂Se₃ by over half."], "caution": "The crystal's structure or ground state is in some doubt; see the notes after the results.", "structure": {"cell": {"a": 8.532}, "sites": [["Th", "2a", 0, 0, 0], ["Ru", "8c", 0.25, 0.25, 0.25], ["As", "24g", 0, 0.1494, 0.3474]], "relaxed_in": "r²SCAN", "starting_structure": "a calculated one from the Alexandria database"}, "values": {"sites": {"Ru": {"isomer_shift_mm_per_s": -0.36, "quadrupole_coupling_mm_per_s": 0.34, "Vzz_1e21_V_per_m2": 4.35, "asymmetry": 0, "Vzz_axis": "along ⟨111⟩"}}}, "ground_state": {"method": "r²SCAN", "program": "dft", "energy_above_hull_meV_per_atom": 0, "magnetic_order": "none"}, "notes_on_the_results": {"notes": ["By Löwdin's projections, Ru's d orbitals hold 7.45 electrons, and dxy + dx²−y² − (dxz + dyz)/2 − dz² is +0.04, with z along the axis of Vzz. These counts move charge from anions to cations, so they compare only between sites with like neighbours, and to about 0.03 electron. A positive imbalance makes Vzz more positive, but uneven p orbitals, which aren't counted, often outweigh it.", "The remaining notes are on the crystal's structure and ground state.", "In r²SCAN, a gap as narrow as this crystal's is often half the real one, or less."]}, "run_times": {"this_property": ["r²SCAN single point with electric field gradients (17 atoms, 5×5×5 k-mesh): 17 s on 4 vCPUs (Intel Xeon).", "r²SCAN single point (17 atoms, 5×5×5 k-mesh): 14 s on 4 vCPUs (Intel Xeon).", "Together these used 2.1 vCPU-minutes."]}}